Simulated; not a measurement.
{"formula": "Fe3Ni7", "space_group": "C2/m", "property": "relaxed structure and formation energy", "method": {"name": "r²SCAN", "program": "dft", "known_error": "On magnetic metals in our tests, it missed measured formation enthalpies by 0.08 eV per atom and volumes by 2% on average. Its competing phases and elements may have used one too. Put on one zero, their energies agreed within 0.13 meV per atom in nine of ten, but about one magnetic run in fifty ended in another state."}, "notes": ["A learned potential took the relaxation's first steps, and DFT finished it. No distortion of lower symmetry was looked for, except any that an order of spins or orbitals brings, so the crystal may be unstable against one.", "The hull is built from a list of measured and predicted phases of these elements, in the same method. Most of those were relaxed by a learned potential and then loosely by DFT, which in a few left the potential's cell as it was.", "In our tests the cohesive energies of 22 transition metals missed by 0.4 eV per atom on average, and a compound carries its elements' errors in proportion.", "The states at the Fermi level are averaged over about 0.1 eV.", "A label such as Fe1 counts that element's sites, in the structure's order.", "The formation energy is relative to ferromagnetic bcc Fe and ferromagnetic fcc Ni.", "Our list of phases has no other structure of this formula, so none was compared.", "r²SCAN puts the magnetic metals Cr, Fe and Co too low in energy beside many of their compounds, so one that has been made can seem unstable, most of all where that element is among its competing phases. In our tests, the formation energies of CoSb, Co₂P, Zr₂Co, HfCo₂, FeGe, FeSi and Cr₃Si lay about 0.1 to 0.2 eV per atom above measured ones, but those of Pt's alloys with Cr or Fe (CrPt₃, FePt, FePt₃ and Fe₃Pt) lay about as far below.", "r²SCAN can give a metal moments that are too large, or that the real one lacks, and can choose the wrong order."], "values": {"formation_energy_eV_per_atom": -0.111, "energy_above_hull_meV_per_atom": 14, "cohesive_energy_eV_per_atom": 4.77, "band_gap_eV": 0.0, "states_at_fermi_level_per_eV_per_atom": 0.6, "unenhanced_sommerfeld_coefficient_mJ_per_K2_per_mol_of_atoms": 1.42, "density_g_per_cm3": 8.78, "volume_Å3_per_atom": 10.94, "magnetic_order": "ferromagnetic", "kind_of_order_is_decided_in_this_method": true, "net_moment_μB_per_formula_unit": 14.16, "dimensions_of_bonding": 3, "is_polar": false, "nearest_neighbours_Å": {"Fe–Ni": 2.45, "Ni–Ni": 2.48}, "neighbours": {"Fe1": "12 Ni (6 at 2.48 and 6 at 2.50 Å) [cuboctahedron]", "Fe2": "10 Ni at 2.45 to 2.53 Å and 2 Fe at 2.61 Å [cuboctahedron]", "Ni1": "4 Fe (2 at 2.45 and 2 at 2.48 Å) and 8 Ni (4 at 2.48 and 4 at 2.49 Å) [cuboctahedron]", "Ni2": "5 Fe at 2.45 to 2.51 Å and 7 Ni (4 at 2.50, 1 at 2.51 and 2 at 2.54 Å) [cuboctahedron]", "Ni3": "7 Ni (1 at 2.48, 3 at 2.49 and 3 at 2.50 Å) and 5 Fe (2 at 2.48, 2 at 2.50 and 1 at 2.53 Å) [cuboctahedron]", "Ni4": "4 Fe (2 at 2.47 and 2 at 2.48 Å) and 8 Ni at 2.48 to 2.51 Å [cuboctahedron]"}, "lowest_mixture_of_other_formulas": [{"formula": "FeNi3", "space_group": "Pm-3m", "share_of_atoms": 0.8, "formation_energy_eV_per_atom": -0.13, "structure_is_from": "the Materials Project"}, {"formula": "FeNi", "space_group": "P4/mmm", "share_of_atoms": 0.2, "formation_energy_eV_per_atom": -0.105, "structure_is_from": "the Materials Project"}], "energy_above_that_mixture_meV_per_atom": 14}, "measured": ["Measured on Fe0.3Ni0.7 (alloy, Fm-3m): saturation moment per atom 1.26 μB (magnetisation)."], "structure": {"cell": {"a": 12.756, "b": 3.531, "c": 4.97, "beta": 102.17}, "sites": [["Fe", "2a", 0, 0, 0], ["Fe", "4i", 0.1968, 0, 0.6117], ["Ni", "2c", 0, 0, 0.5], ["Ni", "4i", 0.2003, 0, 0.1079], ["Ni", "4i", 0.3993, 0, 0.6935], ["Ni", "4i", 0.4014, 0, 0.1967]], "relaxed_in": "r²SCAN", "before_relaxation": {"source": "a calculated one from the Alexandria database", "space_group": "C2/m", "cell": {"a": 12.826, "b": 3.544, "c": 5.01, "beta": 101.3}, "sites": [["Fe", "2a", 0, 0, 0], ["Fe", "4i", 0.1986, 0, 0.6075], ["Ni", "2c", 0, 0, 0.5], ["Ni", "4i", 0.2, 0, 0.1037], ["Ni", "4i", 0.3996, 0, 0.6967], ["Ni", "4i", 0.4012, 0, 0.1993]]}}, "notes_on_the_results": {"notes": ["The relaxed crystal is itself among the listed phases, one from Alexandria."]}, "run_times": {"relaxation_and_ground_state": ["The learned potential PET-OMat, first guess at the structure, which DFT may not use (10 atoms): 6 s on 4 vCPUs (AMD EPYC).", "r²SCAN single point, 2 runs (10 atoms): 9 s (100 k-points, spin-polarised) and 17 s (450 k-points, light settings) on 4 vCPUs (AMD EPYC).", "r²SCAN single point, 18 runs (spin-polarised): from 8 s (10 atoms, 450 k-points, light settings) to 52 s (40 atoms, 120 k-points, light settings) on 16 vCPUs (AMD EPYC), summing to 7.0 min.", "r²SCAN relaxation, 4 runs (spin-polarised): from 17 s (10 atoms, 360 k-points, 6 steps) to 66 s (20 atoms, 180 k-points, 6 steps) on 16 vCPUs (AMD EPYC), summing to 2.5 min.", "r²SCAN single point (10 atoms, 450 k-points, spin-polarised, light settings): 27 s on 16 vCPUs (AMD EPYC).", "r²SCAN single point with band energies, 2 runs (10 atoms, 864 k-points, bands at 257 k-points, spin-polarised): 32 to 33 s each on 16 vCPUs (AMD EPYC).", "Together these used 3.0 vCPU-hours."]}}